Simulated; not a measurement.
{"formula": "V2Mo6Al", "space_group": "C2/m", "property": "plasma frequency and Fermi velocity", "method": {"name": "r²SCAN", "program": "The DFT code and BoltzTraP2 26.3.1", "known_error": "In our tests on 28 metals, its plasma frequencies missed the measured ones by 13% in the median and were mostly too high, most of all in the magnets Fe and FeSn, at 1.7 and 2.6 times the measured."}, "notes": ["BoltzTraP2 interpolated the bands from 9434 irreducible k-points. The sums over the Fermi surface are at 300 K, without spin–orbit coupling. The plasma frequency is Drude's, unscreened. All electrons are taken to have one mean free path λ, which isn't calculated. Correlations that make electrons heavier are left out."], "structure": {"cell": {"a": 12.958, "b": 4.369, "c": 5.114, "beta": 111.21}, "sites": [["V", "4i", 0.1121, 0, 0.5755], ["Mo", "4i", 0.2225, 0, 0.1163], ["Mo", "4i", 0.3355, 0, 0.672], ["Mo", "4i", 0.4445, 0, 0.2313], ["Al", "2a", 0, 0, 0]], "relaxed_in": "r²SCAN", "starting_structure": "a calculated one from the Alexandria database"}, "values": {"plasma_frequency_eV": 3.37, "rms_fermi_velocity_1e5_m_per_s": 2.92, "resistivity_times_mean_free_path_1e-16_ohm_m2": 14.0, "lowest_plasma_frequency_eV": 2.88, "highest_plasma_frequency_eV": 3.66, "resistivity_times_mean_free_path_along_best_axis_1e-16_ohm_m2": 12.1, "resistivity_times_mean_free_path_along_worst_axis_1e-16_ohm_m2": 17.7}, "ground_state": {"method": "r²SCAN", "program": "dft", "energy_above_hull_meV_per_atom": 92, "magnetic_order": "none"}, "notes_on_the_results": {"notes": ["The plasma frequency is 3.66 eV at 20° from [10−1], 3.53 at 29° from [101] and 2.88 along b, with a root mean square of 3.37. On their own k-mesh, these sums have 0.77 states per eV and atom at the Fermi level.", "The resistivity times λ is 12.1 × 10⁻¹⁶ Ω m² at 24° from c, 13.2 at 22° from [101] and 17.7 along b, with a harmonic mean of 14.0."]}, "run_times": {"this_property": ["r²SCAN single point with band energies, 17 runs (9 atoms, 320 k-points): from 6 s (bands at 164 k-points) to 61 s (bands at 1,348 k-points) on 16 vCPUs, summing to 7.8 min.", "BoltzTraP2, band interpolation and Boltzmann transport, 3 runs (9 atoms, 6 bands): from 4 s (164 irreducible k-points) to 8 s (1,152 irreducible k-points) on 4 vCPUs (AMD EPYC), summing to 17 s.", "BoltzTraP2, band interpolation and Boltzmann transport, 2 runs (9 atoms, 6 bands): 34 s (3,365 irreducible k-points) and 5.2 min (9,434 irreducible k-points) on 32 vCPUs (AMD EPYC).", "Together these used 5.2 vCPU-hours."]}}